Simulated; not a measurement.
{"film": "amorphous In–Ga oxide (In:Ga = 1:5)", "defect": "one added H", "method": "Plane-wave PAW DFT in VASP 6.6.1, with the potentials In_d, Ga_d_GW, Zn, O and H, at 450 eV, in a periodic amorphous cell of about 72 metal atoms, made self-consistent at the one k-point (¼, ¼, ¼). Each run begins with a rough one in PBEsol, which in a charged cell gives a BRMIX warning, as it starts from neutral atoms. Every run is a single point at a structure that r²SCAN relaxed in our DFT code, in a cell that a learned potential had quenched. A defect's structure is a minimum from a search about one site. It needn't be the lowest there, nor its charge the stable one. The cell has one defect for about 100 O, and a uniform background cancels any charge. Its O are matched to the perfect film's by the least movement, which also names any vacant site, and a distance from the defect is from the nearest of that site and its H. r²SCAN and LAK are meta-GGAs, and HSE06 is a screened hybrid. A quadrupole coupling, as NMR sees it, is C_Q = eQV_zz/h, where V_zz is the largest principal value in size of the electric field gradient at the nucleus, with the atoms at rest and no spin. η is that tensor's asymmetry, from 0 to 1, and near 1 the sign of C_Q means little. Q is 2.85783 for ²H, −25.58 for ¹⁷O, 772 for ¹¹⁵In, 107 for ⁷¹Ga and 122 for ⁶⁷Zn, in mb (Pyykkö, Mol. Phys. 116, 1328, 2018), the last good to 8%. The cores are frozen, so their polarisation is left out. The atoms described are any H, any hydroxyl's O, the nearest metal to any H on metal and, where electrons are trapped, the nearby metal or pair of metals whose spheres gain most s electrons in r²SCAN. Beside an H, those must also match the metals that hold the electrons in our DFT code. If that leaves no O or no metal, the most changed one is added, which is that within 4 Å whose 1s level the defect moves most, up or down. In, Ga and Zn count as bonded to O within 2.65, 2.35 and 2.5 Å, and to H within 2.45, 2.2 and 2.25, and H to O within 1.3.", "film's_making": "The film is modelled by 8 cubic, periodic and stoichiometric cells of 180 atoms, with no surface and no hydrogen of their own. A learned potential cooled each from a melt, at 10 K/ps from 1,900 to 700 K, at no pressure. r²SCAN relaxed the cells to zero pressure, though a cube keeps a shear stress of about 1 GPa, and aged them: it put a vacancy (neutral, and +2) or a proton at each O, or a hydride beside each metal atom, relaxed, undid that and relaxed again, and kept any form that was over 0.04 eV lower with no O–O or metal–metal bond. A wider search can still find lower ones. A sputtered or ALD film isn't made so, and its structure may differ.", "known_errors": "Against PySCF's r²SCAN with all electrons in 11 small molecules, the gradients at In, Ga and Zn were on average 10 to 12% too small with the usual potentials, and 2 to 4% with semicore ones, which free the next s and p shells. With either they were about 4% too small at O, and 3% too large at H. In four cells of amorphous InGaZnO₄, semicore potentials raised In's by 10%, Ga's by 9% and Zn's by 4%. No value here is corrected for that. In five defects' cells with the usual potentials, a cutoff of 600 eV or four k-points moved an element's in r²SCAN by under 1% on average. No larger cell was tried, and no second code has repeated a film.", "lab_check": "Against seven measured couplings of Zn, Ga and O in crystalline oxides and hydroxides, r²SCAN's median miss was 20%, which misses our bar of 15%, LAK's 20% and HSE06's 18%. r²SCAN's were 20 to 26% too small at three Ga, 43% at the one Zn, and up to 17% too large at three O. With semicore potentials, which we tried afterwards, its median miss was 18%. We found none at In or H, or in a film.", "series": "Quadrupole couplings: added H atoms in amorphous In–Ga oxide (In:Ga = 1:5)", "cell": {"name": "cell 8, site 131", "atoms_with_no_defect": "In12 Ga60 O108", "side_Å": 12.98, "film's_density_g/cm³": 5.5}, "charge": "−1", "hydrogen_is": "H on metal", "atoms_within_4_Å_of_the_defect_or_described_below,_by_their_numbers_in_this_cell,_xyz_in_Å": "H 180: 0.00 0.00 0.00; Ga 42: 0.82 0.15 -1.27; O 110: -0.96 -1.21 1.56; In 10: -2.07 -0.98 -0.19; Ga 14: 0.79 -0.63 2.12; O 136: -0.21 1.09 2.35; O 98: -2.15 0.96 -1.26; O 131: 0.39 1.62 -2.26; O 73: 2.63 0.04 -1.02; O 117: 0.98 -1.15 -2.61; O 87: -0.59 -2.84 -0.84; O 88: 2.55 0.11 2.00; O 139: 1.41 -2.47 1.60; O 94: -3.09 0.61 1.18; O 171: 1.58 3.03 -0.03; Ga 37: -2.73 2.11 0.06; Ga 32: -1.94 0.59 2.80; Ga 70: 3.51 0.62 0.52; In 1: 0.09 3.12 1.79; Ga 50: -0.23 -2.56 -2.64; Ga 48: 1.22 3.22 -1.78; O 137: -3.03 -1.36 -2.07; Ga 61: 0.74 -3.85 0.49; O 129: -1.86 3.36 1.06", "about_this_form": ["This form came from a search for H on metal, which usually isn't the lowest at this charge: in r²SCAN a hydroxyl beside a metal–metal bond is often lower.", "The film doesn't go back once this defect is undone, so its changes include a lasting rearrangement."], "nuclei": [{"nucleus": "²H of atom 180", "is": "an H on metal", "neighbours_(and_how_many_O_each_metal_has)": "Ga at 1.52 Å (3 O), In at 2.30 Å (6 O); nearest O at 2.19 and 2.60 Å", "C_Q_MHz": {"r²SCAN": 0.084, "LAK": 0.088, "HSE06": 0.083}, "η": {"r²SCAN": 0.23, "LAK": 0.23, "HSE06": 0.24}}, {"nucleus": "¹⁷O of atom 110", "is": "the most changed O within 4 Å", "neighbours_(and_how_many_O_each_metal_has)": "Ga at 1.92 Å (5 O), In at 2.05 Å (6 O), In at 2.08 Å (6 O); H at 2.19 Å", "from_the_defect_Å": 2.19, "in_the_perfect_film": "Ga at 1.81 Å (4 O), Ga at 1.98 Å (5 O), In at 2.13 Å (5 O)", "moved_from_there_Å": 1.63, "in_the_perfect_film_in_r²SCAN": {"C_Q_MHz": 7.27, "η": 0.09}, "C_Q_MHz": {"r²SCAN": 5.11, "LAK": 4.83, "HSE06": 5.28}, "η": {"r²SCAN": 0.41, "LAK": 0.44, "HSE06": 0.4}}, {"nucleus": "⁷¹Ga of atom 42", "is": "the nearest metal to an H on metal", "neighbours": "O at 1.83, 1.83 and 1.88 Å; H at 1.52 Å; nearest metal Ga at 2.78 Å", "from_the_defect_Å": 1.52, "in_the_perfect_film": "O at 1.81, 1.83, 1.83 and 1.88 Å; nearest metal Ga at 2.79 Å", "moved_from_there_Å": 0.22, "in_the_perfect_film_in_r²SCAN": {"C_Q_MHz": 17.2, "η": 0.62}, "C_Q_MHz": {"r²SCAN": -26.0, "LAK": -25.9, "HSE06": -26.6}, "η": {"r²SCAN": 0.92, "LAK": 0.93, "HSE06": 0.91}}], "other_atoms_within_4_Å": {"columns": "the atom (and its neighbours), its distance from the defect in Å, C_Q in MHz in the perfect film in r²SCAN, the same here in r²SCAN, LAK and HSE06, and η here in r²SCAN", "rows": ["In 10 (6 O and 1 H, was 5 O) 2.30 252 337 335 354 0.37", "Ga 14 (5 O) 2.34 -7.0 14.6 14.7 15.0 0.80", "O 136 (InGa2) 2.60 5.84 5.45 5.08 5.66 0.11", "O 98 (InGa2) 2.68 -4.78 4.58 4.26 4.75 0.76", "O 131 (Ga3) 2.81 5.56 5.83 5.43 6.04 0.39", "O 73 (Ga3) 2.83 5.28 5.08 4.66 5.32 0.48", "O 117 (Ga3) 3.02 5.33 5.23 4.88 5.42 0.49", "O 87 (In2Ga2, was InGa2) 3.03 -5.40 -4.88 -4.75 -4.98 0.41", "O 88 (InGa2) 3.25 6.42 6.90 6.55 7.08 0.40", "O 139 (Ga3) 3.26 4.89 5.79 5.46 5.99 0.20", "O 94 (In2Ga2) 3.36 -1.94 2.33 2.23 2.36 0.69", "O 171 (InGa2) 3.42 5.32 5.43 5.22 5.53 0.60", "Ga 37 (4 O) 3.45 33.9 29.4 29.2 30.3 0.50", "Ga 32 (4 O) 3.46 19.3 17.7 17.9 18.5 0.33", "Ga 70 (4 O) 3.60 29.1 26.4 26.4 27.3 0.66", "In 1 (6 O) 3.60 236 254 251 265 0.55", "Ga 50 (4 O) 3.68 20.3 20.0 20.0 20.6 0.70", "Ga 48 (4 O) 3.87 -26.8 -28.3 -28.3 -29.9 0.62", "O 137 (InGa2) 3.91 5.00 4.43 4.12 4.62 0.92", "Ga 61 (6 O) 3.95 -7.6 8.1 8.0 8.3 0.43", "O 129 (In2Ga) 3.99 4.32 3.95 3.73 4.10 0.56"]}, "run_times": ["r²SCAN ground state, with core levels and field gradients, in VASP, 2 runs (180 to 181 atoms): 598 to 735 s each on 16 vCPUs (Intel Xeon).", "LAK ground state, with core levels and field gradients, in VASP (181 atoms): 866 s on 16 vCPUs (AMD EPYC).", "HSE06 ground state, with core levels and field gradients, in VASP (181 atoms): 3,298 s on 16 vCPUs (Intel Xeon)."]}